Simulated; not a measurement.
{"formula": "CrOF3", "space_group": "P4_1", "property": "Bader charges", "method": {"name": "r²SCAN+U (U = 1 eV on Cr), with Bader's analysis of the density", "program": "our DFT code", "known_error": "In our tests on over 100 crystals, our DFT code's and VASP's mean charges of an element differed by 0.01 e in the median, and by about 0.3 e at most, in perchlorates, where our DFT code's match a calculation with all the electrons."}, "notes": ["Sites are numbered by element in the order of the structure's list, and are given only where an element's atoms differ by 0.05 e or more.", "A Bader charge is not an oxidation state: in a salt it's usually smaller, and in an alloy it also counts how the atoms share the space.", "Our own script averages the atoms' charges, and gives any maximum of the density on a bond between two like atoms of a non-metal or metalloid to those atoms.", "The remaining notes are on the crystal's structure and ground state.", "In our tests on five chlorides and bromides, the gap in r²SCAN with a U was up to 1.5 eV too narrow. We have tested no fluoride, whose gap may be several eV too narrow.", "r²SCAN+U can choose the wrong magnetic order, or give one to a crystal that really has none."], "values": {"mean_charges_e": {"Cr": 2.29, "O": -0.43, "F": -0.62}, "charges_of_unlike_sites_e": {"F1": -0.66, "F2": -0.55, "F3": -0.64}, "mean_basin_volumes_Å3": {"Cr": 6.5, "O": 13.8, "F": 12.9}}, "structure": {"cell": {"a": 5.152, "c": 8.871}, "sites": [["Cr", "4a", 0.0713, 0.3883, 0], ["O", "4a", 0.1827, 0.5792, 0.4143], ["F", "4a", 0.0651, 0.8183, 0.6621], ["F", "4a", 0.0771, 0.6489, 0.1241], ["F", "4a", 0.2944, 0.5554, 0.8768]], "relaxed_in": "r²SCAN+U (U = 1 eV on Cr)", "starting_structure": "a calculated one from the Materials Project"}, "ground_state": {"method": "r²SCAN+U", "program": "our DFT code", "energy_above_hull_meV_per_atom": 165, "magnetic_order": "ferromagnetic"}, "run_times": {"this_property": ["Our DFT code, r²SCAN+U single point with Bader charges (20 atoms, 192 k-points, spin-polarised): 28 s on 16 vCPUs (AMD EPYC)."]}}